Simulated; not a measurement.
{"formula": "Cu3NiF6", "space_group": "P-1", "property": "band gap", "method": {"name": "HSE06, without phonons or spin–orbit coupling", "program": "The DFT code, with its own PAW data", "known_error": "In our tests on 44 magnetic insulators of 3d metals, HSE06 missed the measured gap, mostly an edge of absorption, by 0.7 eV on average, and was usually too wide."}, "notes": ["HSE06 can hold up moments and open a false gap in a compound that is really a metal, as many with one d electron or a mixed valence are.", "The remaining notes are on the crystal's structure and ground state.", "r²SCAN+U can choose the wrong magnetic order, or give one to a crystal that really has none."], "caution": "The crystal's structure or ground state is in some doubt; see the notes after the results.", "values": {"band_gap_eV": 0.15, "gap_type": null, "least_direct_gap_eV": null, "sizes_of_the_largest_moments_within_atomic_spheres_μB": {"Ni": 1.79, "Cu": 0.44}}, "structure": {"cell": {"a": 4.465, "b": 5.649, "c": 5.936, "alpha": 112.75, "beta": 99.4, "gamma": 89.95}, "sites": [["Cu", "1a", 0, 0, 0], ["Cu", "1c", 0, 0.5, 0], ["Cu", "1f", 0.5, 0, 0.5], ["Ni", "1g", 0, 0.5, 0.5], ["F", "2i", 0.2054, 0.1709, 0.3268], ["F", "2i", 0.2272, 0.6964, 0.3529], ["F", "2i", 0.2681, 0.6018, 0.828]], "relaxed_in": "r²SCAN+U (U = 2.4 eV on Ni)", "starting_structure": "a calculated one from the Alexandria database"}, "ground_state": {"method": "r²SCAN+U", "program": "dft", "energy_above_hull_meV_per_atom": 183, "band_gap_eV": 0.0, "magnetic_order": "antiferromagnetic", "kind_of_order_is_decided_in_this_method": false}, "notes_on_the_results": {"notes": ["The band edges were sought over the whole zone, but the least direct gap wasn't.", "HSE06's state is the lowest that the DFT code found in a search among other orbitals, spin states and valences, in the ground state's cell and magnetic order.", "It lies 0.6 meV per atom below the state that HSE06 reaches without a search, which has no gap.", "So the result hangs on a very small difference in energy.", "Its electrons have less symmetry than the structure, which wasn't relaxed in that state.", "A distortion would probably widen the gap.", "The search can miss a lower state, and doesn't try orders of the charges or orbitals that need a larger cell.", "The gap is from a k-mesh of 60 points, and is 29% narrower on one of 168.", "The remaining notes are on the crystal's structure and ground state.", "The magnetic order is undecided, since the lowest states are too close to rank with confidence.", "The crystal comes out as a metal with its U, which suits insulators: a U favours moments, and an order of charges or orbitals that would open a gap can be missed."]}, "run_times": {"this_property": ["HSE06 single point (20 atoms, 60 k-points, spin-polarised): 3.7 min on 16 vCPUs (Intel Xeon).", "HSE06 search for a lower state of the electrons (20 atoms, 60 k-points, spin-polarised): 33 min on 16 vCPUs (Intel Xeon).", "HSE06 single point with a search for the band edges (20 atoms, 60 k-points, spin-polarised): 2.1 min on 16 vCPUs (Intel Xeon).", "HSE06 single point with a search for the band edges, on a denser k-mesh (20 atoms, 168 k-points, spin-polarised): 9.4 min on 16 vCPUs (Intel Xeon).", "Together these used 13 vCPU-hours."]}}